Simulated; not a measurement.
{"formula": "Sc8RuGa2", "space_group": "C2/m", "property": "magnetic ordering temperature, exchange couplings and magnons", "method": {"name": "r²SCAN linear response, with a classical Monte Carlo", "program": "The DFT code and UppASD 6.0.2"}, "notes": ["The spins are turned slightly, with all the electrons free to relax, and the energy is mapped on E = −Σ J e·e over pairs of unit vectors, so a positive J favours parallel spins.", "The Curie–Weiss temperature is much rougher than an ordering temperature, and can have the wrong sign where couplings compete.", "A coupling's neighbours are the number of such pairs that an atom of its first site has, on average.", "An element's sites are numbered as they come in the structure."], "caution": "Some of these results are doubtful; see the notes after them.", "values": {"curie_temperature_K": 159, "mean_field_temperature_K": 258, "curie_weiss_temperature_K": 258, "model_keeps_the_order": true, "magnon_bandwidth_meV": 172, "mean_spins_with_what_they_induce_μB": {"Sc3": 1.49}, "chief_couplings": [{"pair": "Sc3–Sc3", "distance_Å": 3.69, "neighbours": 2, "J_meV": 19.8}, {"pair": "Sc3–Sc3", "distance_Å": 4.87, "neighbours": 2, "J_meV": 1.8}, {"pair": "Sc3–Sc3", "distance_Å": 5.14, "neighbours": 2, "J_meV": 8.8}, {"pair": "Sc3–Sc3", "distance_Å": 7.59, "neighbours": 2, "J_meV": -2.3}, {"pair": "Sc3–Sc3", "distance_Å": 7.87, "neighbours": 1, "J_meV": 3.5}, {"pair": "Sc3–Sc3", "distance_Å": 8.37, "neighbours": 4, "J_meV": 0.8}, {"pair": "Sc3–Sc3", "distance_Å": 9.04, "neighbours": 1, "J_meV": 1.1}]}, "structure": {"cell": {"a": 16.017, "b": 4.866, "c": 6.464, "beta": 113.22}, "sites": [["Sc", "4i", 0.0975, 0, 0.4267], ["Sc", "4i", 0.1545, 0, 0.9426], ["Sc", "4i", 0.3054, 0, 0.7277], ["Sc", "4i", 0.4849, 0, 0.2206], ["Ru", "2a", 0, 0, 0], ["Ga", "4i", 0.3238, 0, 0.3138]], "relaxed_in": "r²SCAN", "starting_structure": "a calculated one from the Alexandria database"}, "ground_state": {"method": "r²SCAN", "program": "dft", "energy_above_hull_meV_per_atom": 36, "magnetic_order": "ferromagnetic", "kind_of_order_is_decided_in_this_method": false}, "notes_on_the_results": {"notes": ["In this calculation it is a metal. The moments on Sc1 (0.38 μB), Sc2 (0.30 μB) and Sc4 (0.25 μB) count as induced, and not as spins. Induced moments are by Hirshfeld's partitioning.", "All of one atom's couplings add up to: Sc3 +66.8 meV. The model fades them out between 12 and 24 Å, and each sum is of the faded ones, though the chief couplings are given whole.", "In the model this order is stable against every small turn, so no spiral, canting or other order lies lower.", "The magnons are from linear spin-wave theory without anisotropy, and the stiffness D of ħω = Dq² is 210 meV Å², the geometric mean of three principal values that run from 68 to 490. That is an exchange stiffness A of 1.1 pJ/m. But the long waves depend too much on distant couplings for that to be given as a value. The higher magnons would be broadened by the electrons' spin flips.", "The response is on a k-mesh of 384 points, with a smearing of 0.1 eV.", "A metal's distant couplings converge slowly. In our test on 142 metals of up to 16 atoms, by the force theorem, a k-mesh 1.5 times as fine, with the couplings faded out by 36 Å, changed the mean-field temperature by a median 1%. It changed those stiffnesses and magnon speeds that we would give as values by a median 3%, and one in ten by over 14%, and it reversed the order's stability against small turns in 9 of the metals.", "The remaining notes are on the crystal's structure and ground state.", "The magnetic order is undecided, since the lowest states are too close to rank with confidence. DFT often gives a metal weak moments that the real one lacks, so this one's may not be real."]}, "run_times": {"this_property": ["r²SCAN single point (11 atoms, 72 k-points, spin-polarised, light settings): 33 s on 4 vCPUs (Intel Xeon).", "r²SCAN single point with exchange couplings (11 atoms, 384 k-points, spin-polarised): 6.7 min on 16 vCPUs (Intel Xeon).", "UppASD, classical Heisenberg Monte Carlo temperature scan with the model's ground state and spin waves (2 spins and 487 couplings per cell, supercells of some thousands of spins): 3.8 min on 2 vCPUs (AMD EPYC).", "Together these used 1.9 vCPU-hours."]}}